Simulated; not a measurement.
{"formula": "Ca2YAg", "space_group": "P4mm", "property": "optical response and colour of a metal", "method": {"name": "r²SCAN", "program": "dft", "known_error": "In our tests on 21 metals, its reflectance near 633 nm missed the measured one by 4 percentage points in the median, but by 19 to 28 in copper, TiN and AuAl₂, and in an earlier test by 38 in VN."}, "notes": ["The spectrum is that of independent particles, without local fields or spin–orbit coupling. The free electrons' damping isn't calculated, but taken as 0.1 eV. The transitions between bands are smeared by 0.1 eV, and their lifetimes, which would smooth peaks and dips, are left out.", "A reflectance is a flat surface's at normal incidence, and the colour is that of its mirror reflection in daylight. They and ε are means over polarisations. The film is free-standing and has that mean ε, and the sunlight is AM1.5G. The sphere is far smaller than the wavelength, and a value for a range is a mean over photon energy.", "r²SCAN puts the filled d bands of Ag too high, so any transitions from them begin too low, in a true metal by some tenths of an eV. These are the figures of the magnetic order that is given, and can change much with that order. The plasma energy and colour can be far off if the moments are false.", "The lowest plasmon is taken as the first energy at which ε₁ rises through zero with an ε₂ under 2, or under 5 if that zero is sharp. The strongest peak of energy loss can lie far higher. Over 8 eV ε₁ often grazes zero, so the plasmon can be many eV wide, and another zero could have counted. Its energy hasn't been tested against measurement.", "The remaining notes are on the crystal's structure and ground state.", "r²SCAN can give a metal moments that are too large, or that the real one lacks, and can choose the wrong order."], "caution": "The crystal's structure or ground state is in some doubt; see the notes after the results.", "values": {"unscreened_plasma_energy_of_free_electrons_eV": 2.9, "least_unscreened_plasma_energy_over_polarisations_eV": 2.73, "polarisation_of_plasmon_and_onset": "none, as they are those of the mean ε", "lowest_plasmon_eV": 10.12, "interband_onset_eV": null, "reflectance_percent": {"450 nm": 52, "550 nm": 58, "633 nm": 68, "650 nm": 69}, "permittivity_at_633_nm": {"ε1": -8.8, "ε2": 7.6}, "interband_ε2": {"0.5 eV": 58, "0.75 eV": 58, "1 eV": 32, "1.25 eV": 20, "1.5 eV": 18, "2 eV": 7.0, "3 eV": 3.4, "5 eV": 3.4}, "plasmonic_quality_−ε1/ε2_at_633_nm": 1.2, "colour_CIELAB": {"L*": 81, "a*": 5, "b*": 8, "C*": 9}, "sunlight_absorbed_by_an_opaque_piece_percent": 37, "daylight_through_a_10_nm_film_percent": 51, "width_of_hyperbolic_range_eV": 0.0, "absorption_of_a_small_sphere_in_water_um2_per_um3": {"400 to 700 nm": 47, "700 to 1350 nm": 6.4}, "mean_interband_ε2_from_800_to_2500_nm": 37}, "structure": {"cell": {"a": 3.698, "c": 9.501}, "sites": [["Ca", "1a", 0, 0, 0], ["Ca", "1b", 0.5, 0.5, 0.3304], ["Y", "1a", 0, 0, 0.6286], ["Ag", "1b", 0.5, 0.5, 0.796]], "relaxed_in": "r²SCAN", "starting_structure": "a calculated one from the Alexandria database"}, "ground_state": {"method": "r²SCAN", "program": "dft", "energy_above_hull_meV_per_atom": 56, "magnetic_order": "ferromagnetic", "kind_of_order_is_decided_in_this_method": false}, "notes_on_the_results": {"notes": ["The free electrons' plasma energy is 2.90 eV (3.0 across c and 2.7 along c). The mean ε₁ first rises through zero at 0.36 eV, but with an ε₂ of 52 that is too damped to count as a plasmon. The lowest zero that is sharp, or has little loss, is the plasmon at 10.12 eV.", "Up to 8 eV, the mean ε₂ of the transitions between bands has local peaks of 75 at 0.6 eV and 4.7 at 6.3 eV. It is already over 1 at 0.3 eV, the lowest energy that is looked at, so no onset is given. A clear window, in which it stays under 1 just above the plasmon, is looked for only where the plasmon lies under 5 eV.", "At 633 nm, depending on the polarisation, it reflects 71% across c and 63% along c, a contrast of 8 points.", "Between 0.5 and 5 eV, a small sphere of it in water absorbs with its most prominent peak at 2.94 eV, where its cross-section for each volume is 82 μm² per μm³ and ε is −2.9 + 3.6i for the polarisation that absorbs most. The sphere's plasmon needs ε₁ near −3.5 and a small ε₂.", "From 3.57 eV to 4.08 eV, ε₁ is negative for one polarisation and positive for another, and that is the widest of several such stretches. But to count as hyperbolic it has to be larger in size than ε₂ in both, and no such range is 0.05 eV wide. Within that stretch it comes nearest at 3.80 eV, where ε is −0.29 + 3.0i across c and 0.31 + 3.2i along c.", "The remaining notes are on the crystal's structure and ground state.", "The magnetic order is undecided, since a rougher run with opposed spins, which are slight within the atomic spheres, ended near or below parallel spins and wasn't followed up."]}, "run_times": {"this_property": ["r²SCAN single point with independent-particle optics (4 atoms, 1,620 k-points, 405-point k-mesh for the optics, 77 bands, k·p interpolation between the k-points, spin-polarised): 2.5 min on 4 vCPUs (AMD EPYC)."]}}